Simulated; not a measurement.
{"formula": "Sm3RuO7", "space_group": "Amm2", "property": "refractive index and optical absorption", "method": {"name": "r²SCAN by independent particles, moved to HSE06's gap, without excitons, local fields, phonons or spin–orbit coupling", "program": "our DFT code", "known_error": "We have no test on magnets or with 4f electrons held in the core, and in our tests on 54 other crystals with direct gaps over 1.2 eV, it missed the refractive index measured below the gap by 3% on average."}, "notes": ["In a magnet one shift for all transitions is crude, and those within an ion's own shell, which colour many such crystals, are missing. The 4f electrons of Sm are held in the core, so every transition from or to them is missing, and the real crystal can absorb light below these onsets.", "The onsets share the error of HSE06's gap. In our one test on a magnet of a 4d or 5d metal HSE06's gap was about 2 eV wider than the measured one, and in 44 magnetic insulators of 3d metals it missed by 0.7 eV on average.", "The remaining notes are on the crystal's structure and ground state.", "Sm is calculated as trivalent, with its 4f electrons held in the core, so their moment and levels are left out. Its PAW file is pslibrary's, regenerated with an added f projector that was set by agreement with VASP.", "Sm's empty 4f level may really lie below the conduction band, and narrow the gap.", "r²SCAN can choose the wrong magnetic order, or give one to a crystal that really has none."], "caution": "Some of these results are doubtful; see the notes after them.", "values": {"refractive_index_at_long_wavelengths": 2.27, "electronic_permittivity": 5.17, "refractive_index_at_589_nm": 2.42, "refractive_index_at_589_nm_by_polarisation": {"along a": 2.43, "along b": 2.43, "along c": 2.4}, "birefringence_at_long_wavelengths": 0.027, "birefringence_at_589_nm": 0.031, "abbe_number": null, "onset_of_direct_absorption_at_1_per_μm_eV": 2.66, "onset_above_band_gap_eV": 0.12, "onset_of_direct_absorption_at_10_per_μm_eV": 3.06, "direct_absorption_at_589_nm_per_μm": 0, "efficiency_of_an_ideal_solar_cell_0.5_μm_thick_by_direct_absorption_percent": 9.3}, "structure": {"cell": {"a": 7.431, "b": 10.722, "c": 7.449}, "sites": [["Sm", "4c", 0.2475, 0, 0], ["Sm", "4d", 0, 0.2196, 0.3357], ["Sm", "4e", 0.5, 0.2268, 0.7306], ["Ru", "4c", 0.2515, 0, 0.537], ["O", "2a", 0, 0, 0.4583], ["O", "2b", 0.5, 0, 0.6264], ["O", "4d", 0, 0.1336, 0.0583], ["O", "4e", 0.5, 0.1312, 0.0069], ["O", "8f", 0.2117, 0.126, 0.7279], ["O", "8f", 0.2927, 0.1287, 0.3638]], "relaxed_in": "r²SCAN", "starting_structure": "a measured one from the Crystallography Open Database"}, "ground_state": {"method": "r²SCAN", "program": "our DFT code", "energy_above_hull_meV_per_atom": 0, "magnetic_order_without_4f_moments": "antiferromagnetic"}, "notes_on_the_results": {"notes": ["Every transition is moved up by 1.28 eV, which makes the least direct gap 2.60 eV, as in HSE06. The band gap in HSE06 is 2.53 eV, and without phonons nothing is absorbed between the two.", "The transition across r²SCAN's least direct gap is forbidden or nearly so: its Kane energy 2|p|²/m is under 0.01 eV. No transition at that point up to 3.0 eV higher has a mean Kane energy of 1 eV.", "The polarisations' onsets lie close together: their spread, from where one reaches 1 per μm to where all do, is 0.04 eV.", "Up to 10 eV, the mean ε₂, smoothed, has peaks of 2.3 at 3.2 eV, 4.4 at 3.9 eV and 5.6 at 9.2 eV.", "The mean index rises by 0.1913 from 656 to 486 nm, for an Abbe number of 7.4, which doesn't count, since the crystal absorbs at or near those wavelengths.", "Sunlight (AM1.5G) offers 5.8 mA/cm² above the band gap of 2.53 eV, of which a film 500 nm thick on a mirror, with no reflection at its front, absorbs 4.5 by direct transitions. With only the radiative loss of a perfect absorber with that gap, a film's efficiency would be 9.3%.", "The order of its spins splits polarisations that the given structure makes alike, so the spread of the onsets is unsure, and the birefringence may owe something to that order.", "The remaining notes are on the crystal's structure and ground state.", "The crystal's relaxation began in space group Cmcm with 22 atoms in the primitive cell, and didn't keep that symmetry.", "The pattern of the opposed spins is in doubt, since the order that was lowest in rougher runs seems to lack a change of structure by which the ground state gained. In rougher runs, whose k-points may differ, another magnetic order has nearly the lowest one's energy, and a gap in r²SCAN that is about 0.3 eV narrower.", "Without a U, the gap in r²SCAN of a compound with moments on an open d shell can be several times too narrow.", "The ground state leaves out spin–orbit coupling, which is strong on Ru, and can change or remove the moments, and with them the order and any gap."]}, "run_times": {"this_property": ["Our DFT code, HSE06 single point with band energies (44 atoms, 18 k-points, bands at 6 k-points, spin-polarised): 21 min on 32 vCPUs (AMD EPYC).", "Our DFT code, r²SCAN single point with independent-particle optics, 2 runs (44 atoms, 96 k-points, spin-polarised): 4.6 min (1 k-point for the optics, 136 empty bands) and 83 min (208 empty bands) on 16 vCPUs (AMD EPYC).", "Together these used 35 vCPU-hours."]}}